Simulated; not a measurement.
{"reaction": "TaF5(OH2) → TaF5 + H2O", "what": "Loss of OH2 from aquapentafluorotantalum as a neutral molecule, in the gas", "ligands": {"OH2": "aqua"}, "about": "Each species is calculated as one uncharged molecule in vacuum, in its lowest form found, whatever its form in a real solid, liquid or vapour. Molecules are chosen to fill series, and some have never been made.", "series": ["Loss of L from TaF5L as a neutral molecule, in the gas"], "method": {"program": "The DFT code, in Gaussian basis sets, with all electrons and scalar relativity (X2C).", "structures": "Shapes, conformers and spins were searched with the learned potential OrbMol-v2. The lowest few of each spin were then relaxed in PBE0-D3(BJ), which also gave the harmonic vibrations. That used x2c-TZVPPall on C and H, and the energies' basis on other atoms.", "energies": "Single points on those structures, each with a search for lower electronic states, in x2c-TZVPPall (quadruple zeta from K on) with added diffuse functions, and with no counterpoise correction. Open shells are unrestricted, and so is a singlet where that lowers it. Each species has the spin that is lowest in ωB97M-V, which is the main method. ωB97M(2) is a double hybrid.", "CCSD(T)": "On restricted Hartree–Fock orbitals, in x2c-TZVPPall, plus MP2's change on going to x2c-QZVPPall with added diffuse functions. Hf to Hg instead have cc-pwCVTZ-PP and cc-pwCVQZ-PP, with core potentials. The valence is correlated, with any shells just under it, and the rest is frozen. It isn't extrapolated to a complete basis.", "thermal_terms": "An ideal gas at 1 bar, of rigid rotors with PBE0-D3(BJ)'s unscaled harmonic vibrations. The entropy of modes under about 100 cm⁻¹ is damped by Grimme's formula. Only one conformer counts, so entropies and free energies of floppy molecules are rough. All the methods share these terms, and the spin–orbit shift.", "charges_and_bond_orders": "Intrinsic charges and spin populations come from the DFT code's own form of intrinsic atomic orbitals, and bond orders are Wiberg–Mayer indices in similar orbitals.", "spin_orbit_coupling": "Its shift is that of self-consistent two-component PBE0, in a triple-zeta basis with spin–orbit core potentials on heavy atoms. A light degenerate radical has its first-order lowering instead, and a free F, Cl or Br atom has its hydride's shift plus that lowering (an atom's from the DFT code's built-in PBE atom)."}, "check_against_measurements": "This reaction counts as unchecked, as the check had too few cases like it. On 25 measured binding enthalpies of neutral ligands (mostly CO on transition metals, and amines and ethers on group 13), ωB97M-V is off by a mean of 13 kJ/mol (12%), and misses the marks that were set beforehand.", "check_of_the_search": "Of 139 random reactions that were searched again, with 2.5 times the effort and other random starts, 0 of 263 species and 2 of 32 saddles came out over 4 kJ/mol lower. The largest fall in a barrier was 41 kJ/mol (13%). The reaction enthalpies moved by a mean of 0.1 kJ/mol (0.04%). That leaves out 1 whose repeat hadn't ended.", "products_less_reactants": {"enthalpy_at_298_K_kJ_per_mol": {"ωB97M-V": 89.1, "PBE0-D3(BJ)": 80.8, "r²SCAN-D4": 86.6, "ωB97M(2)": 89.6, "CCSD(T)": 89.8}, "agreement": "The 5 values agree on its sign. They span 9 kJ/mol, or 10% of ωB97M-V's.", "its_parts_kJ_per_mol": {"ωB97M-V electronic energy": 96.8, "spin–orbit shift": -0.5, "PBE0-D3(BJ) zero-point energy": -10.2, "heating to 298 K": 3.0}, "PBE0-D3(BJ)_entropy_at_298_K_J_per_mol_K": 129, "ωB97M-V_Gibbs_energy_at_1_bar_kJ_per_mol": {"298 K": 51, "500 K": 25, "700 K": 0}, "D3(BJ)_dispersion's_part_of_PBE0's_value_kJ_per_mol": 5.6}, "the_broken_bond_in_PBE0-D3(BJ)": {"ligand": "OH2", "distances_Å": {"Ta–O": 2.267}, "bond_order": 0.3, "relaxed_force_constant_N_per_m": 95, "ligand's_intrinsic_charge_e": 0.17, "ligand's_Bader_charge_e": 0.08, "electronic_energy_to_part_the_unrelaxed_fragments_kJ_per_mol": 119, "their_relaxation_afterwards_kJ_per_mol": {"the rest": -29, "the ligand": -1}}, "ceilings_on_the_rate": {"method": "A rough ceiling, as no path was searched: the equilibrium constant, times the rate at which the two products would rejoin if every collision of hard spheres 5 Å across did so, and at most kT/h. A barrier to rejoining, a change of spin or the need to line up makes the real rate lower, perhaps by powers of ten. It's the forward rate alone, in the high-pressure limit, so a small molecule at a reactor's pressure can be far slower, and a surface far faster. The rates aren't checked against measurements, and an error of 10 kJ/mol changes one 8-fold at 300 °C. The methods share their entropies, whose error can be tenfold too, and isn't in the spread.", "200 °C": {"log10_of_the_rate_per_s": {"ωB97M-V": 6.9, "PBE0-D3(BJ)": 7.8, "r²SCAN-D4": 7.1, "ωB97M(2)": 6.8, "CCSD(T)": 6.8}, "spread_across_methods_in_powers_of_ten": 1.0, "in_ωB97M-V": {"set_by": "the products' parting", "ΔH_kJ_per_mol": 87, "log10_of_the_prefactor_of_exp(−ΔH/RT)_per_s": 16.5}}, "300 °C": {"log10_of_the_rate_per_s": {"ωB97M-V": 8.5, "PBE0-D3(BJ)": 9.2, "r²SCAN-D4": 8.7, "ωB97M(2)": 8.4, "CCSD(T)": 8.4}, "spread_across_methods_in_powers_of_ten": 0.8, "in_ωB97M-V": {"set_by": "the products' parting", "ΔH_kJ_per_mol": 86, "log10_of_the_prefactor_of_exp(−ΔH/RT)_per_s": 16.3}}, "400 °C": {"log10_of_the_rate_per_s": {"ωB97M-V": 9.6, "PBE0-D3(BJ)": 10.3, "r²SCAN-D4": 9.8, "ωB97M(2)": 9.6, "CCSD(T)": 9.6}, "spread_across_methods_in_powers_of_ten": 0.7, "in_ωB97M-V": {"set_by": "the products' parting", "ΔH_kJ_per_mol": 84, "log10_of_the_prefactor_of_exp(−ΔH/RT)_per_s": 16.2}}}, "species": [{"species": "TaF5(OH2)", "name": "aquapentafluorotantalum", "formula": "H2F5OTa", "spin": "singlet", "starts_relaxed": {"by the learned potential": 40, "by DFT, until clearly higher": 2}, "in_PBE0-D3(BJ)": {"bonds_to_the_centre": [{"ligand": "F", "count": 4, "distances_Å": {"Ta–F": 1.877}, "bond_order": 0.78, "relaxed_force_constant_N_per_m": 405, "ligand's_intrinsic_charge_e": -0.49}, {"ligand": "F", "count": 1, "distances_Å": {"Ta–F": 1.839}, "bond_order": 0.88, "relaxed_force_constant_N_per_m": 508, "ligand's_intrinsic_charge_e": -0.43}, {"ligand": "OH2", "count": 1, "distances_Å": {"Ta–O": 2.267}, "bond_order": 0.3, "relaxed_force_constant_N_per_m": 95, "ligand's_intrinsic_charge_e": 0.17}], "angles_degrees": {"F–Ta–F": [88, 89, 95, 96, 103, 153, 169], "F–Ta–O": [77, 83, 85, 179]}, "centre's_charge_e": {"intrinsic": 2.22, "Bader": 3.28}, "dipole_moment_D": 4.21, "highest_filled_level_eV": -11.33, "orbital_gap_eV": 9.54, "zero_point_energy_kJ_per_mol": 96.3, "entropy_at_298_K_J_per_mol_K": 409, "strongest_harmonic_infrared_bands_[cm⁻¹,km/mol]": [[443, 185], [625, 129], [652, 290], [687, 271], [3926, 159]], "atoms_Å": "Ta 0.000 0.000 0.000; F -1.477 0.858 0.778; F 1.391 -1.260 -0.010; F -1.167 -1.374 -0.554; F 0.129 0.789 -1.656; F 1.131 1.205 0.881; O -0.193 -1.015 2.018; H -1.078 -1.005 2.394; H 0.149 -1.913 2.051"}}, {"species": "TaF5", "name": "tantalum pentafluoride", "formula": "F5Ta", "spin": "singlet", "starts_relaxed": {"by the learned potential": 16, "by DFT, until clearly higher": 3}, "in_PBE0-D3(BJ)": {"bonds_to_the_centre": [{"ligand": "F", "count": 2, "distances_Å": {"Ta–F": 1.873}, "bond_order": 0.8, "relaxed_force_constant_N_per_m": 454, "ligand's_intrinsic_charge_e": -0.48}, {"ligand": "F", "count": 3, "distances_Å": {"Ta–F": 1.839}, "bond_order": 0.87, "relaxed_force_constant_N_per_m": 495, "ligand's_intrinsic_charge_e": -0.44}], "angles_degrees": {"F–Ta–F": [90, 120, 180]}, "centre's_charge_e": {"intrinsic": 2.27, "Bader": 3.25}, "dipole_moment_D": 0.01, "highest_filled_level_eV": -12.26, "orbital_gap_eV": 9.85, "zero_point_energy_kJ_per_mol": 29.5, "entropy_at_298_K_J_per_mol_K": 350, "strongest_harmonic_infrared_bands_[cm⁻¹,km/mol]": [[105, 9], [208, 47], [241, 27], [664, 292], [715, 344]], "atoms_Å": "Ta 0.000 0.000 0.000; F 1.099 0.159 1.508; F -1.099 -0.156 -1.509; F -0.525 1.751 0.200; F -0.945 -1.343 0.828; F 1.469 -0.407 -1.029"}}, {"species": "H2O", "name": "water", "formula": "H2O", "smiles": "O", "spin": "singlet"}], "run_times": ["search over shapes, conformers and spins, with the learned potential OrbMol-v2, 3 runs (3 to 9 atoms): 13 to 56 s each on 4 vCPUs (AMD EPYC).", "PBE0-D3(BJ) relaxations and vibrations, in the DFT code, 3 runs (3 to 9 atoms): 7 to 622 s each on 4 vCPUs (AMD EPYC).", "single points in four functionals, with PBE0's charges and bond orders, in the DFT code, 3 runs (3 to 9 atoms): 13 to 129 s each on 4 vCPUs (AMD EPYC).", "PBE0 single points without and with spin–orbit coupling, in the DFT code, 3 runs (3 to 9 atoms): 3 to 12 s each on 4 vCPUs (AMD EPYC).", "CCSD(T) in a triple-zeta basis, and MP2 in a quadruple-zeta one, in the DFT code, 2 runs (6 to 9 atoms): 29 to 116 s each on 16 vCPUs (AMD EPYC).", "CCSD(T) in a triple-zeta basis, and MP2 in a quadruple-zeta one, in the DFT code (3 atoms): 3 s on 4 vCPUs (AMD EPYC).", "PBE0-D3(BJ) single points of the two unrelaxed fragments, in the DFT code (6 atoms): 13 s on 4 vCPUs (AMD EPYC)."]}